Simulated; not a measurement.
{"formula": "Ag2Au5Al3", "space_group": "C2/c", "property": "Bader charges", "method": {"name": "r²SCAN, with Bader's analysis of the density", "program": "our DFT code", "known_error": "In our tests on over 100 crystals, our DFT code's and VASP's mean charges of an element differed by 0.01 e in the median, and by about 0.3 e at most, in perchlorates, where our DFT code's match a calculation with all the electrons."}, "notes": ["Sites are numbered by element in the order of the structure's list, and are given only where an element's atoms differ by 0.05 e or more.", "A Bader charge is not an oxidation state: in a salt it's usually smaller, and in an alloy it also counts how the atoms share the space.", "Our own script averages the atoms' charges, and gives any maximum of the density on a bond between two like atoms of a non-metal or metalloid to those atoms.", "Electrons between the atoms, as in an electride, count as an atom's unless the density has a maximum there.", "The values leave out spin–orbit coupling."], "values": {"mean_charges_e": {"Ag": 0.07, "Au": -1.12, "Al": 1.82}, "charges_of_unlike_sites_e": {"Au1": -1.1, "Au2": -1.25, "Au3": -1.01}, "mean_basin_volumes_Å3": {"Ag": 16.9, "Au": 22.5, "Al": 7.3}}, "structure": {"cell": {"a": 9.714, "b": 12.509, "c": 5.569, "beta": 95.17}, "sites": [["Ag", "8f", 0.1219, 0.2348, 0.1126], ["Au", "4e", 0, 0.0295, 0.25], ["Au", "8f", 0.1177, 0.3396, 0.6061], ["Au", "8f", 0.2282, 0.4501, 0.0302], ["Al", "4e", 0, 0.4586, 0.25], ["Al", "8f", 0.1451, 0.1381, 0.5903]], "relaxed_in": "r²SCAN", "starting_structure": "a calculated one from the Alexandria database"}, "ground_state": {"method": "r²SCAN", "program": "our DFT code", "energy_above_hull_meV_per_atom": 36, "magnetic_order": "none"}, "run_times": {"this_property": ["Our DFT code, r²SCAN single point with Bader charges (20 atoms, 288 k-points): 23 s on 16 vCPUs (AMD EPYC)."]}}